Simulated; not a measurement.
{"material": "amorphous Si₅₆La₃₆Ti₈ oxide", "nominal_atomic_percent": {"La": 12.77, "O": 64.54, "Si": 19.86, "Ti": 2.84}, "how_its_cells_were_made": "The learned potential PET-MAD-S 1.6 cooled 6 melts of about 100 atoms (starting temperature 3900 to 4300 K) at 85 to 95 K/ps, with its pressure corrected to DFT's, to 45% of their starting temperature, and then to 300 K in a few ps. VASP, in r²SCAN+rVV10 without spin, then relaxed each glass's atoms and volume at 0 K. Springs kept the hot anions from pairing. So fast a quench leaves more disorder than a real glass has, and the composition may really crystallise or unmix.", "cells": 6, "density": {"method": "The volume that VASP's r²SCAN+rVV10 gave after the learned potential's quench.", "known_error": "It was 4% from the measured density (root mean square) in 45 oxide glasses and dense films.", "g_per_cm3": 4.09}, "thermal_conductivity": {"method": "Calculated by the harmonic theory of Allen and Feldman, in r²SCAN+rVV10 without spin, by our plane-wave PAW DFT code. That relaxed each cell's atoms again at its volume, to 0.003 eV/Å, and found its force constants by perturbation theory, at 500 eV and Γ. They were interpolated to 4×4×4 wavevectors, with the long-ranged forces of the Born charges. A mode's diffusivity sums its couplings to the others by the heat flux, and we gave that sum's delta function a Gaussian's standard deviation of 1.2 to 1.3 meV, which is four spacings of the lower half of the modes. The modes have Bose–Einstein statistics, and the structure is frozen at every temperature. Anharmonicity, the long free paths of sound waves, any electrons' heat and a film's interfaces are left out.", "known_error": "It usually reads low, and it failed its check on films. For about 55 bulk oxide glasses at room temperature, it gave a median 0.8 of the measured value, and 0.65 to 1.1 for eight in ten. About a quarter of those were measured as diffusivities, which we multiplied by our own heat capacities. For 19 oxide and nitride films the median was 0.8 too, but that range was 0.5 to 1.6, and it predicted the changes between one laboratory's films no better than assuming none. In–Zn and In–Ga–Zn oxides read 0.45 to 0.75, and no oxide of Hf or Zr could be checked. Other temperatures are nearly unchecked, and the cold values can be much lower still, as Si₃N₄'s was at 100 K.", "numerical_tests": "In tests on three to fourteen oxide cells each, other k-points, a higher cutoff or HSE06 moved the value at 300 K by under 2%. Twice the atoms moved Al₂O₃'s by 2%, and SiO₂'s by −1 ± 8%. VASP's force constants, with our own sum, agreed within 3% in two cells.", "cautions": ["Some of these results are doubtful; see the notes after them."], "at_300_k_w_per_m_k": 0.644, "its_standard_error_over_the_cells": 0.02, "by_cell_at_300_k_w_per_m_k": {"1": 0.687, "2": 0.68, "3": 0.631, "4": 0.668, "5": 0.605, "6": 0.592}, "thermal_diffusivity_at_300_k_mm2_per_s": 0.324, "by_temperature_w_per_m_k": {"100 K": 0.361, "150 K": 0.473, "200 K": 0.549, "250 K": 0.603, "300 K": 0.644, "400 K": 0.698, "500 K": 0.732, "600 K": 0.754}, "notes_on_the_results": {"cautions": ["In cell 5, some interpolated modes away from Γ are imaginary, and are left out."]}}, "minimum_thermal_conductivity": {"method": "Cahill and Pohl's formula, for comparison, with the speeds of sound from Voigt's averages of VASP's r²SCAN+rVV10 elastic constants. For those a learned potential proposed how the ions follow a strain.", "known_error": "For about 75 oxides and nitrides, the value at 300 K was a median 1.0 times the measured one, and 0.7 to 1.6 for eight in ten. Such cells' Young's moduli average about a fifth under the measured ones, so the speeds are probably a tenth low.", "longitudinal_and_transverse_speeds_km_per_s": [4.86, 2.57], "at_300_k_w_per_m_k": 0.86, "at_high_temperature_w_per_m_k": 0.95}, "thermodynamics": {"method": "Our harmonic sums over the same r²SCAN+rVV10 modes of our DFT code, at constant volume.", "known_error": "They weren't checked against measurements. They leave out anharmonicity, expansion, the glass transition and the configurational entropy.", "heat_capacity_j_per_g_k": {"100 K": 0.209, "150 K": 0.304, "200 K": 0.379, "250 K": 0.438, "300 K": 0.486, "400 K": 0.554, "500 K": 0.599, "600 K": 0.628}, "vibrational_entropy_at_300_k_j_per_k_and_mole_of_atoms": 18.5, "zero_point_energy_mev_per_atom": 84.4}, "vibrations": {"method": "Our sums over the same harmonic r²SCAN+rVV10 modes and Allen–Feldman diffusivities of our DFT code, with the cells pooled. A participation ratio is 1 where all atoms share a mode's energy equally.", "known_error": "They weren't checked against measurements. In four cells of various glasses, VASP's wavenumbers agreed within about 5 cm⁻¹ (root mean square). So small a cell describes the lowest band poorly, and overstates a localised mode's participation ratio.", "columns": ["per cent of the modes", "their mean diffusivity in mm²/s", "per cent of the conductivity at 300 K", "their mean participation ratio at Γ", "per cent of the infrared intensity at Γ, by the Born charges of every cell"], "by_wavenumber_per_cm": {"0 to 100": [9.9, 0.592, 26.3, 0.2, 1.1], "100 to 200": [17.0, 0.385, 28.5, 0.37, 6.3], "200 to 300": [14.1, 0.284, 16.1, 0.39, 6.4], "300 to 400": [12.0, 0.264, 11.4, 0.36, 7.4], "400 to 500": [11.7, 0.261, 9.6, 0.4, 10.7], "500 to 600": [7.0, 0.185, 3.5, 0.3, 5.8], "600 to 700": [4.2, 0.121, 1.1, 0.19, 5.2], "700 to 800": [4.2, 0.102, 0.7, 0.15, 6.6], "800 to 900": [4.4, 0.071, 0.4, 0.09, 10.6], "900 to 1000": [7.5, 0.153, 1.1, 0.16, 20.7], "1000 to 1100": [6.2, 0.22, 1.1, 0.16, 15.0], "1100 to 1200": [1.8, 0.159, 0.2, 0.05, 4.1], "1200 to 1300": [0.1, 0.042, 0.0, 0.02, 0.2]}}, "dielectric_response": {"method": "Perturbation theory in r²SCAN+rVV10 by our DFT code, on a shifted 2×2×2 mesh, with the ions' part from the harmonic modes at Γ. One soft mode can dominate that part in a cell, so these are medians over every cell.", "known_error": "These weren't themselves checked against measurements. In 356 oxide cells both constants were a median 2% above those of a method in VASP, whose static constant erred by about 25% against measured oxides. That one was 1.6 to 1.8 times too high for five of nine films with much La or Zr, and only 0.4 to 0.6 of the four highest measured constants, those of Nb₂O₅, SrTa₂O₆, LaLuO₃ and a bismuth borate.", "electronic_dielectric_constant": 3.1, "static_dielectric_constant": 12.2, "mean_born_charges_e": {"La": 4.03, "O": -1.97, "Si": 3.27, "Ti": 3.95}}, "run_times": ["r²SCAN+rVV10 relaxation, perturbation theory with a field and Allen–Feldman sums in our DFT code, 6 runs (96 to 104 atoms): 490 to 626 s each on 16 vCPUs (AMD EPYC)."]}